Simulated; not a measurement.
{"formula": "NaYbF4", "space_group": "P1", "property": "electric field gradients and quadrupole couplings", "method": {"name": "r²SCAN", "program": "dft", "known_error": "In our tests on 74 crystals, none a known magnet or with a U, 83 quadrupole couplings lay typically 10% from the measured ones, but small ones can be far off, and in four salts with nearly degenerate d orbitals Fe's Mössbauer splittings were mostly 1.6 to 3 times too large."}, "notes": ["The gradients are for atoms at rest. Vzz is the tensor's principal value of largest size. A coupling is the size of eQVzz/h, for the isotope's tabulated quadrupole moment Q (Stone, IAEA, INDC(NDS)-0833, 2021). A site's number counts its element's sites in the structure's order.", "Spin–orbit coupling is left out, which can move the gradients at and beside Yb. In our tests it moved some heavy elements' by next to nothing, and Bi's in Bi₂Se₃ by over half.", "The gradients are those of the magnetic state, whose order, uneven filling of the orbitals or slight distortion can give a site a gradient or an asymmetry that the structure's symmetry forbids. Where it makes a site's atoms differ, the largest is given. An NQR line leaves out the hyperfine field of that order, which would split it.", "The remaining notes are on the crystal's structure and ground state.", "r²SCAN binds trivalent Yb too weakly, by about 0.6 eV for each Yb atom beyond its usual error, and divalent YbCl₂ by 0.4, in our tests against measurement. It also puts Yb's filled 4f levels too high, which narrows the gap of a compound of divalent Yb or closes it.", "Beside the open 4f shell of trivalent Ce, Eu or Yb, the gap in r²SCAN usually opens at the 4f levels, and was 4 to 8 times too narrow in our tests on five oxides.", "With spin–orbit coupling a gap in r²SCAN is usually too narrow, so it needn't be nearer the real one than the gap without.", "r²SCAN can choose the wrong magnetic order, or give one to a crystal that really has none."], "caution": "Some of these results are doubtful; see the notes after them.", "structure": {"cell": {"a": 5.919, "b": 6.844, "c": 6.847, "alpha": 60.95, "beta": 64.5, "gamma": 64.4}, "sites": [["Na", "1a", 0, 0, 0], ["Na", "1a", -0.0007, 0.4806, 0.4894], ["Na", "1a", 0.6649, 0.4217, 0.2315], ["Yb", "1a", 0.3353, 0.4949, 0.823], ["Yb", "1a", 0.3342, 0.9975, 0.319], ["Yb", "1a", 0.6704, 0.9159, 0.73], ["F", "1a", 0.0897, 0.7339, 0.5525], ["F", "1a", 0.0935, 0.2404, 0.0667], ["F", "1a", 0.3153, 0.8839, 0.7035], ["F", "1a", 0.3137, 0.3772, 0.2008], ["F", "1a", 0.3793, 0.2749, 0.6399], ["F", "1a", 0.3883, 0.819, 0.0927], ["F", "1a", 0.5845, 0.6254, 0.4541], ["F", "1a", 0.6091, 0.1297, 0.9457], ["F", "1a", 0.6931, 0.5424, 0.8245], ["F", "1a", 0.695, 0.0041, 0.3592], ["F", "1a", 0.931, 0.1558, 0.5186], ["F", "1a", 0.9299, 0.7024, 0.9733]], "relaxed_in": "r²SCAN", "starting_structure": "a guess, made by putting other elements into another crystal's structure, and relaxing or resizing it with learned potentials"}, "values": {"sites": {"Na1": {"Vzz_1e21_V_per_m2": 1.69, "asymmetry": 0.31, "Vzz_axis": "at 75° to its shortest bond (to F)", "isotope": "23Na", "quadrupole_coupling_size_MHz": 4.25, "highest_NQR_line_MHz": 2.16}, "Na2": {"Vzz_1e21_V_per_m2": 1.55, "asymmetry": 0.36, "Vzz_axis": "at 77° to its shortest bond (to F)", "isotope": "23Na", "quadrupole_coupling_size_MHz": 3.9, "highest_NQR_line_MHz": 1.99}, "Na3": {"Vzz_1e21_V_per_m2": 0.4, "asymmetry": 0.33, "Vzz_axis": "at 89° to its shortest bond (to F)", "isotope": "23Na", "quadrupole_coupling_size_MHz": 0.996, "highest_NQR_line_MHz": 0.507}, "Yb1": {"Vzz_1e21_V_per_m2": null}, "Yb2": {"Vzz_1e21_V_per_m2": null}, "Yb3": {"Vzz_1e21_V_per_m2": null}, "F1": {"Vzz_1e21_V_per_m2": -2.32, "asymmetry": 0.38}, "F2": {"Vzz_1e21_V_per_m2": -4.35, "asymmetry": 0.31}, "F3": {"Vzz_1e21_V_per_m2": -3.4, "asymmetry": 0.5}, "F4": {"Vzz_1e21_V_per_m2": -3.94, "asymmetry": 0.58}, "F5": {"Vzz_1e21_V_per_m2": 3.44, "asymmetry": 0.78}, "F6": {"Vzz_1e21_V_per_m2": 3.69, "asymmetry": 0.55}, "F7": {"Vzz_1e21_V_per_m2": -4.53, "asymmetry": 0.36}, "F8": {"Vzz_1e21_V_per_m2": -2.83, "asymmetry": 0.29}, "F9": {"Vzz_1e21_V_per_m2": 3.52, "asymmetry": 0.52}, "F10": {"Vzz_1e21_V_per_m2": 3.48, "asymmetry": 0.65}, "F11": {"Vzz_1e21_V_per_m2": 3.78, "asymmetry": 0.77}, "F12": {"Vzz_1e21_V_per_m2": 3.85, "asymmetry": 0.6}}}, "ground_state": {"method": "r²SCAN", "program": "dft", "energy_above_hull_meV_per_atom": 5, "magnetic_order": "ferromagnetic", "kind_of_order_is_decided_in_this_method": false}, "notes_on_the_results": {"notes": ["In 10²¹ V/m², Vzz comes out as −7.36 (asymmetry 0.24) at Yb1, −6.88 (asymmetry 0.38) at Yb2 and −4.36 (asymmetry 0.87) at Yb3. That isn't given as a value, since the f shell may be partly filled, and this calculation can't be relied on for which of its orbitals are filled.", "Where the asymmetry is near 1, Vzz's sign and axis say little.", "The remaining notes are on the crystal's structure and ground state.", "The crystal lies 5 meV per atom above another structure of this formula, one from the Materials Project in space group I4_1/amd.", "The magnetic order is undecided, since the lowest states are too close to rank with confidence."]}, "run_times": {"this_property": ["r²SCAN single point with electric field gradients (18 atoms, 192 k-points, spin-polarised): 17 min on 16 vCPUs (Intel Xeon)."]}}